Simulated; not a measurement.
{"formula": "CaPdF6", "space_group": "R-3", "property": "pair of antisites", "of": {"defect": "Ca and Pd on each other's sites", "charge": 0}, "method": {"name": "r²SCAN supercell, relaxed in a fixed cell", "program": "dft", "known_error": "It wasn't checked against measurement; in our tests larger cells changed it by up to 0.52 eV, and may change it by more where the two atoms aren't neighbours or leave their sites."}, "notes": ["Two nearby atoms of unlike elements, from among Ca and Pd, were exchanged in a supercell of 64 atoms that repeats every 10.4 Å, and all atoms were relaxed in the fixed cell.", "Only the neutral defect was calculated, though in a crystal with a gap a charged one may cost less.", "The remaining notes are on the crystal's structure and ground state.", "In our tests on compounds of Rh, Ir, Pd, Pt or Au with oxygen or a halogen, the gap in r²SCAN was typically 30 to 50% narrower than HSE06's, which may itself be too wide."], "values": {"energy_to_exchange_two_nearby_atoms_eV": 4.08}, "structure": {"cell": {"a": 5.184, "c": 14.659}, "sites": [["Ca", "3a", 0, 0, 0], ["Pd", "3b", 0, 0, 0.5], ["F", "18f", 0.0373, 0.3653, 0.2432]], "relaxed_in": "r²SCAN", "starting_structure": "a measured one from the Crystallography Open Database"}, "ground_state": {"method": "r²SCAN", "program": "dft", "energy_above_hull_meV_per_atom": 0, "magnetic_order": "none"}, "notes_on_the_results": {"notes": ["The pair is Ca–Pd (3.86 Å), whose exchange takes 4.08 eV.", "The mean distance to the atoms that were nearest to each site goes from 2.27 to 1.95 Å with Pd on Ca's site (6 F) and from 1.91 to 2.25 Å with Ca on Pd's site (6 F, which end at 2.14 to 2.40 Å). The distances that shorten by 0.4 Å or more, to under 3.6 Å, are 2 Ca–Ca from 3.86 to 3.45 Å, 1 Ca–F from 3.60 to 2.31 Å, 2 Ca–F from 3.60 to 2.43 Å, 2 Ca–F from 4.00 to 3.56 Å, 7 F–F from 3.19 to 2.69 Å, 4 F–F from 3.22 to 2.78 Å and 2 more, which may include new bonds. In all, 4 F move by 0.6 to 0.8 Å.", "The crystal's gap in r²SCAN is 2.70 eV, and the swap leaves 2.0 empty states in it, about 0.4 eV above the valence band, and 2.0 empty states in it, about 0.9 eV above the valence band, and 12.0 empty states in it, about 2.1 eV above the valence band (from 1.8 to 2.4 eV in this cell). Further empty levels lie down to about 0.3 eV under the conduction band.", "A learned potential (PET-OMat) gave DFT its first guess, and found no other low minimum by pushing the atoms around this pair, leaving aside any in which it goes back."]}, "run_times": {"this_property": ["The learned potential PET-OMat, relaxations of a supercell with an antisite pair (64 atoms, 1 defect position): 94 s on 16 vCPUs (AMD EPYC).", "r²SCAN relaxation in a fixed cell, 2 runs (64 atoms, 2×2×2 k-mesh, 6 steps): 36 to 39 s each on 16 vCPUs (AMD EPYC).", "r²SCAN single point, 3 runs (64 atoms): from 44 s (2×2×2 k-mesh, spin-polarised) to 54 s (25 k-points) on 16 vCPUs (AMD EPYC), summing to 2.4 min.", "r²SCAN single point, 2 runs (8 atoms): 6 s (4×4×4 k-mesh) and 7 s (200 k-points) on 4 vCPUs (AMD EPYC).", "Together these used 84 vCPU-minutes.", "Its runs, timed or not, include those on the perfect crystal."]}}